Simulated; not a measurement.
{"formula": "Ti3Al2O", "space_group": "P4_132", "property": "relaxed structure and formation energy", "method": {"name": "r²SCAN", "program": "dft", "known_error": "On alloys and other crystals with few anions or none in our tests, it missed measured formation enthalpies by 0.05 eV per atom and volumes by 1.5% on average. Its competing phases and elements may have used one too. Put on one zero, their energies agreed within 0.13 meV per atom in nine of ten, but about one magnetic run in fifty ended in another state."}, "notes": ["A learned potential took the relaxation's first steps, and DFT finished it. No distortion of lower symmetry was looked for, except any that an order of spins or orbitals brings, so the crystal may be unstable against one.", "The hull is built from a list of measured and predicted phases of these elements, in the same method. Most of those were relaxed by a learned potential and then loosely by DFT, which in a few left the potential's cell as it was.", "In our tests the cohesive energies of 22 transition metals missed by 0.4 eV per atom on average, and a compound carries its elements' errors in proportion.", "The states at the Fermi level are averaged over about 0.1 eV.", "The formation energy is relative to ω-Ti (lower in r²SCAN than its usual form), fcc Al and O₂ molecules.", "Our list of phases has no other structure of this formula, so none was compared."], "structure": {"cell": {"a": 6.885}, "sites": [["Ti", "12d", 0.125, 0.2073, 0.4573], ["Al", "8c", 0.0719, 0.0719, 0.0719], ["O", "4a", 0.375, 0.375, 0.375]], "relaxed_in": "r²SCAN", "before_relaxation": {"source": "a calculated one from the Alexandria database", "space_group": "P4_132", "cell": {"a": 6.918}, "sites": [["Ti", "12d", 0.125, 0.2081, 0.4581], ["Al", "8c", 0.0712, 0.0712, 0.0712], ["O", "4a", 0.375, 0.375, 0.375]]}}, "values": {"formation_energy_eV_per_atom": -1.285, "energy_above_hull_meV_per_atom": 0, "cohesive_energy_eV_per_atom": 5.3, "band_gap_eV": 0.0, "states_at_fermi_level_per_eV_per_atom": 0.37, "unenhanced_sommerfeld_coefficient_mJ_per_K2_per_mol_of_atoms": 0.88, "density_g_per_cm3": 4.35, "volume_Å3_per_atom": 13.6, "magnetic_order": "none", "dimensions_of_bonding": 3, "is_polar": false, "nearest_neighbours_Å": {"Ti–O": 2.15, "Al–Al": 2.54}, "neighbours": {"Ti": "2 O at 2.15 Å (158° apart), 6 Ti (2 at 2.83 and 4 at 2.92 Å) and 6 Al (2 at 2.84, 2 at 2.86 and 2 at 2.94 Å)", "Al": "3 Al at 2.54 Å and 9 Ti (3 at 2.84, 3 at 2.86 and 3 at 2.94 Å)", "O": "6 Ti at 2.15 Å"}, "lowest_mixture_of_other_formulas": [{"formula": "Ti3AlO", "space_group": "Cmcm", "share_of_atoms": 0.556, "formation_energy_eV_per_atom": -1.385, "structure_is_from": "OQMD"}, {"formula": "TiAl2", "space_group": "I4_1/amd", "share_of_atoms": 0.333, "formation_energy_eV_per_atom": -0.471, "structure_is_from": "the Materials Project"}, {"formula": "TiO", "space_group": "P-62m", "share_of_atoms": 0.111, "formation_energy_eV_per_atom": -2.804, "structure_is_from": "the Materials Project"}], "energy_above_that_mixture_meV_per_atom": -48}, "notes_on_the_results": {"notes": ["The relaxed crystal is itself among the listed phases, one from Alexandria.", "No lower state came from starting with parallel spins."]}, "run_times": {"relaxation_and_ground_state": ["The learned potential PET-MAD, first guess at the structure, which DFT may not use (24 atoms): 11 s on 4 vCPUs (Intel Xeon).", "r²SCAN single point, 5 runs (24 atoms): from 13 s (5×5×5 k-mesh, light settings) to 30 s (7×7×7 k-mesh) on 4 vCPUs (AMD EPYC), summing to 1.9 min.", "r²SCAN relaxation (24 atoms, 128 k-points, 5 steps): 16 s on 16 vCPUs (AMD EPYC).", "r²SCAN single point with band energies (24 atoms, 128 k-points, bands at 48 k-points): 17 s on 16 vCPUs (AMD EPYC).", "Together these used 17 vCPU-minutes."]}}